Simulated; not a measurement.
{"formula": "CsAuBr3", "space_group": "I4/mmm", "property": "relaxed structure and ground state", "method": {"name": "vdW-DF3-opt2", "program": "VASP 6.6.1", "in_general": "The crystal is relaxed with density functional theory in VASP, a plane-wave PAW code, using vdW-DF3-opt2, a nonlocal van der Waals functional, with spin. DFT starts from a learned potential's guess (PET-MAD or PET-OMat) where that lies near the starting structure, and from the starting structure too where the guess goes far. A few collinear magnetic orders are tried wherever a moment survives, and the relaxation keeps the starting symmetry unless such an order lowers it. All this is at 0 K, for perfectly ordered crystals, without zero-point energy, spin–orbit coupling or a Hubbard U. VASP gives the energies, forces and stresses, and our own optimiser moves the atoms and the cell, with the stress corrected for the finite cutoff."}, "values": {"volume_Å3_per_atom": 33.22, "density_g_per_cm3": 5.69, "formation_energy_eV_per_atom": -0.914, "band_gap_eV": 0.27, "least_direct_gap_eV": 0.32, "magnetic_order": "none"}, "structure": {"cell": {"a": 7.679, "c": 11.269}, "sites": [["Cs", "4d", 0, 0.5, 0.25], ["Au", "2a", 0, 0, 0], ["Au", "2b", 0, 0, 0.5], ["Br", "4e", 0, 0, 0.2189], ["Br", "8h", 0.2687, 0.2687, 0]], "relaxed_in": "vdW-DF3-opt2", "starting_structure": "a calculated one from the Materials Project", "before_relaxation": {"space_group": "I4/mmm", "cell": {"a": 7.81, "c": 11.461}, "sites": [["Cs", "4d", 0, 0.5, 0.25], ["Au", "2a", 0, 0, 0], ["Au", "2b", 0, 0, 0.5], ["Br", "4e", 0, 0, 0.2131], ["Br", "8h", 0.2746, 0.2746, 0]]}}, "notes_on_the_results": {"notes": ["Relaxed CsAuBr₃: space group I4/mmm, 10 atoms in the primitive cell, 33.22 Å³ per atom, 5.69 g/cm³", "Neighbours: Cs has 12 Br (4 at 3.86 and 8 at 3.92 Å) [CsBr₁₂ cuboctahedron]. Au1 has 6 Br (2 at 2.47 and 4 at 2.92 Å, the nearest two 180° apart). Au2 has 6 Br (4 at 2.51 and 2 at 3.17 Å) [AuBr₄ square]. Br1 has 2 Au at 2.47 and 3.17 Å (180° apart) and 4 Cs at 3.86 Å. Br2 has 2 Au at 2.51 and 2.92 Å (180° apart) and 4 Cs at 3.92 Å.", "Formation energy: −0.914 eV per atom, from bcc Cs (space group Im-3m), fcc Au (space group Fm-3m) and solid Br₂ (space group Cmce).", "Magnetism: no moments survive from a start with parallel spins.", "Band gap (vdW-DF3-opt2): 0.27 eV, indirect, from a point near k = (0.4, 0, 0) to a point near k = (0.5, 0, 0.02). At their nearest, the two edges' k-points lie 0.08 Å⁻¹ apart. The least direct gap is 0.32 eV, at a point near k = (0.46, 0, 0.01). Here k is in the reciprocal axes of the conventional cell."]}, "run_times": {"this_calculation": ["VASP, vdW-DF3-opt2 single point, 3 runs (10 atoms): from 56 s (16 k-points, spin-polarised, light settings) to 84 s (4×4×4 k-mesh) on 16 vCPUs, summing to 3.5 min.", "The learned potential PET-OMat, finite-difference Hessian to precondition DFT's relaxation (10 atoms): 7 s on 4 vCPUs (AMD EPYC).", "VASP, vdW-DF3-opt2 relaxation (10 atoms, 3×3×3 k-mesh, 5 steps): 3.8 min on 16 vCPUs (Intel Xeon).", "VASP, vdW-DF3-opt2 single point with band energies (10 atoms, 75 k-points, bands at 169 k-points): 5.1 min on 16 vCPUs (AMD EPYC).", "Together these used 3.3 vCPU-hours."]}}